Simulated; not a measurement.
{"formula": "AuV2O6", "space_group": "P-1", "property": "phonon spectrum", "method": {"name": "harmonic phonons by finite displacements in r²SCAN+U", "program": "The DFT code for the forces and phonopy 4.13 for the interpolation, with our own scripts for the force constants and sums", "known_error": "In our tests of r²SCAN on magnetic insulators, mostly with a U, the highest optical frequency at Γ, without any longitudinal shift, was typically 1% from the measured one and at worst 35% (17 crystals), and the entropy, which lacks the spins' part, up to 22% too low (4)."}, "notes": ["The force constants are from frozen waves at 8 distinct wavevectors, on a superlattice that is at least 7 Å across.", "The LO–TO splitting is from Born charges and ε∞ found by perturbation theory with PBEsol+U, on the crystal as relaxed in PBEsol+U, with a U of 2.5 eV on Au and 2.4 eV on V, so the longitudinal modes and the highest frequency are less sure than the rest.", "The optical frequencies at Γ are without the shift of the longitudinal modes.", "The sums over the modes are given whether or not the crystal survives to each temperature, and leave out anharmonicity, thermal expansion and the spins' part.", "An instability between the calculated wavevectors could be missed, as could a weak one to a uniform strain.", "The Debye temperature is that of a Debye spectrum with the same mean frequency, and can lie far from the usual one, which rests on the sound waves.", "The dispersion's lines are in the reciprocal axes of the conventional cell, and run from Γ up to the wave that doubles the primitive cell. A point with * is interpolated, which is least sure for the lowest branches, and can make a real mode imaginary. At ζ = 0 the longitudinal modes have their shift for that direction. On a superlattice under 10 Å across, a low mode with * can be off by half or more, as one was in our test of HfVGe. Here the interpolation may well make the lowest modes too soft.", "Wavevectors q are in the reciprocal axes of the conventional cell.", "The values leave out spin–orbit coupling.", "The remaining notes are on the crystal's structure and ground state.", "r²SCAN+U can choose the wrong magnetic order, or give one to a crystal that really has none."], "caution": "Some of these results are doubtful; see the notes after them.", "values": {"has_imaginary_modes": false, "highest_frequency_cm-1": 915, "optical_frequencies_at_gamma_cm-1": [96, 103, 140, 171, 178, 185, 229, 237, 261, 269, 293, 342, 354, 387, 427, 438, 481, 554, 570, 732, 811, 818, 850, 874], "highest_longitudinal_frequency_at_gamma_cm-1": 915, "frequencies_at_zone_boundary_cm-1": {"q = (0, 0, 1/2)": [32, 48, 67, 99, 104, 115, 144, 178, 202, 204, 233, 261, 275, 318, 334, 366, 383, 402, 459, 480, 555, 635, 732, 811, 823, 872, 889], "q = (0, 1/2, 0)": [39, 65, 74, 76, 114, 135, 136, 177, 197, 213, 242, 250, 271, 280, 325, 342, 404, 422, 452, 479, 555, 570, 732, 820, 824, 860, 899], "q = (0, 1/2, 1/2)": [42, 69, 80, 87, 102, 137, 149, 169, 186, 237, 239, 243, 264, 289, 327, 346, 382, 414, 453, 482, 555, 584, 732, 814, 831, 859, 908], "q = (1/2, 1/2, 0)": [60, 83, 105, 108, 140, 165, 186, 200, 220, 228, 282, 313, 336, 336, 366, 391, 395, 419, 431, 487, 504, 719, 721, 796, 830, 872, 874], "q = (1/2, 0, 1/2)": [62, 78, 90, 99, 152, 155, 190, 197, 238, 241, 287, 309, 338, 340, 364, 397, 399, 407, 430, 486, 514, 722, 760, 814, 820, 860, 868], "q = (1/2, 1/2, 1/2)": [64, 96, 109, 119, 147, 151, 183, 189, 221, 260, 261, 291, 329, 334, 386, 387, 399, 412, 443, 484, 493, 719, 724, 793, 834, 873, 876], "q = (1/2, 0, 0)": [66, 76, 93, 105, 138, 147, 201, 221, 223, 241, 281, 318, 327, 338, 374, 379, 399, 406, 457, 490, 508, 722, 761, 815, 821, 852, 874]}, "dispersion_cm-1": {"(ζ, 0, 0)": {"ζ = 0": [0, 0, 0, 96, 104, 140, 171, 178, 190, 229, 247, 261, 279, 293, 354, 355, 396, 427, 441, 554, 569, 717, 732, 811, 820, 856, 874], "ζ = 1/4*": [34, 61, 75, 123, 133, 160, 169, 192, 233, 242, 260, 290, 315, 328, 346, 361, 387, 418, 447, 519, 529, 714, 759, 813, 822, 854, 874], "ζ = 1/2": [66, 76, 93, 105, 138, 147, 201, 221, 223, 241, 281, 318, 327, 338, 374, 379, 399, 406, 457, 490, 508, 722, 761, 815, 821, 852, 874]}, "(0, ζ, 0)": {"ζ = 0": [0, 0, 0, 96, 103, 140, 171, 178, 188, 229, 237, 261, 269, 293, 343, 354, 387, 427, 439, 481, 554, 570, 732, 811, 841, 874, 899], "ζ = 1/4*": [20, 28, 43, 89, 104, 128, 172, 174, 198, 216, 237, 259, 268, 291, 321, 366, 380, 432, 444, 481, 553, 571, 732, 818, 831, 864, 901], "ζ = 1/2": [39, 65, 74, 76, 114, 135, 136, 177, 197, 213, 242, 250, 271, 280, 325, 342, 404, 422, 452, 479, 555, 570, 732, 820, 824, 860, 899]}, "(0, 0, ζ)": {"ζ = 0": [0, 0, 0, 96, 103, 142, 171, 178, 186, 229, 238, 261, 269, 293, 344, 354, 389, 427, 438, 481, 554, 628, 732, 811, 824, 874, 895], "ζ = 1/4*": [20, 30, 57, 85, 105, 132, 162, 175, 193, 220, 231, 262, 272, 311, 331, 369, 380, 412, 452, 481, 555, 632, 732, 811, 824, 873, 892], "ζ = 1/2": [32, 48, 67, 99, 104, 115, 144, 178, 202, 204, 233, 261, 275, 318, 334, 366, 383, 402, 459, 480, 555, 635, 732, 811, 823, 872, 889]}}, "density_of_states": {"bin_width_cm-1": 50, "percent_of_modes": [2, 10, 9, 9, 8, 8, 9, 8, 7, 4, 2, 2, 1, 1, 4, 1, 7, 7, 1]}, "mean_frequency_cm-1": 382, "mean_frequency_by_element_cm-1": {"Au": 116, "V": 378, "O": 429}, "debye_temperature_of_the_mean_frequency_K": 734, "widest_gap_cm-1": 16, "branch_groups": [{"branches": 23, "range_cm-1": [0, 777], "kinetic_energy_percent": {"O": 65, "V": 22, "Au": 13}}, {"branches": 4, "range_cm-1": [793, 915], "kinetic_energy_percent": {"O": 76, "V": 24}}], "zero_point_energy_meV_per_atom": 71.1, "vibrational_free_energy_meV_per_atom": {"50 K": 71, "100 K": 69, "200 K": 58, "298 K": 41, "600 K": -49, "1000 K": -221}, "vibrational_entropy_J_per_K_mol_atoms": {"50 K": 2.1, "100 K": 6.0, "200 K": 14.0, "298 K": 20.6, "600 K": 35.2, "1000 K": 47.2}, "isochoric_heat_capacity_J_per_K_mol_atoms": {"50 K": 3.6, "100 K": 8.2, "200 K": 14.8, "298 K": 18.4, "600 K": 22.7, "1000 K": 24.1}, "isochoric_specific_heat_at_298_K_J_per_g_K": 0.42, "mean_on_site_force_constant_N_per_m": {"Au": 259, "V": 609, "O": 233}, "rms_displacement_along_one_axis_at_298_K_Å": null, "rms_displacement_along_one_axis_at_0_K_Å": null, "rms_displacement_by_axis_at_298_K_Å": null}, "structure": {"cell": {"a": 3.641, "b": 5.15, "c": 6.761, "alpha": 79.6, "beta": 87.22, "gamma": 79.11}, "sites": [["Au", "1a", 0, 0, 0], ["V", "2i", 0.2207, 0.5481, 0.6759], ["O", "2i", 0.1342, 0.8537, 0.7367], ["O", "2i", 0.2632, 0.3219, 0.8875], ["O", "2i", 0.2635, 0.4851, 0.3954]], "relaxed_in": "r²SCAN+U (U = 1 eV on V)", "starting_structure": "a guess, made by putting other elements into another crystal's structure, and relaxing or resizing it with learned potentials"}, "ground_state": {"method": "r²SCAN+U", "program": "dft", "energy_above_hull_meV_per_atom": 51, "magnetic_order": "antiferromagnetic"}, "notes_on_the_results": {"notes": ["No mode is imaginary at the wavevectors that were calculated. Between them the interpolation dips to 24i cm⁻¹ in a few modes, which is probably its own error. Calculated directly at q = (1/8, −1/8, 1/8), where it gave 22i, the lowest mode is 26 cm⁻¹.", "The zone's boundary is listed only where a wave doubles the cell. The softest mode there has 52% of its kinetic energy on Au, 27% on O and 21% on V, and moves the atoms mostly along b.", "The displacements are unsettled and may be far off, and the sums at 50 to 200 K are less sure than the rest, since they rest on the longest waves, which the interpolation makes too soft.", "The forces are those of its calculated antiferromagnetic order at 0 K.", "The remaining notes are on the crystal's structure and ground state.", "The crystal has moments on Au, which has no U, and in our tests on such compounds the gap in r²SCAN+U was typically a third of HSE06's."]}, "run_times": {"this_property": ["r²SCAN+U single point, 136 runs (spin-polarised): from 23 s (18 atoms, 256 k-points) to 3.8 min (36 atoms, 128 k-points) on 16 vCPUs, summing to 3.2 h.", "r²SCAN+U single point, 14 runs (144 atoms, 32 k-points, spin-polarised): 2.6 to 17 min each on 32 vCPUs, summing to 70 min.", "PBEsol+U single point, 4 runs (18 atoms, spin-polarised): from 8 s (20 k-points, light settings) to 15 s (48 k-points) on 4 vCPUs (AMD EPYC), summing to 46 s.", "PBEsol+U single point, 2 runs (18 atoms, spin-polarised): 15 s (176 k-points) and 18 s (160 k-points) on 16 vCPUs (AMD EPYC).", "PBEsol+U search for the lowest filling of the orbitals, 2 runs (18 atoms, 16 k-points, spin-polarised, light settings): 6 to 8 s each on 4 vCPUs (AMD EPYC).", "PBEsol+U relaxation (18 atoms, 84 k-points, spin-polarised, 7 steps): 23 s on 16 vCPUs (AMD EPYC).", "PBEsol+U single point with band energies, 3 runs (18 atoms, 176 k-points, spin-polarised): from 13 s (bands at 82 k-points) to 38 s (bands at 275 k-points) on 16 vCPUs (AMD EPYC), summing to 66 s.", "PBEsol+U DFPT permittivity and Born charges with their ground state (18 atoms, 176 k-points, further k-points of its own for the field's response, spin-polarised): 93 s on 16 vCPUs (AMD EPYC).", "phonopy, phonon spectrum and thermal properties from given force constants (9 atoms): 5 s on 4 vCPUs (AMD EPYC).", "phonopy, phonon density of states from given force constants (9 atoms): 3 s on 4 vCPUs (AMD EPYC).", "phonopy, phonon dispersion from given force constants (9 atoms): 2 s on 4 vCPUs (AMD EPYC).", "Together these used 89 vCPU-hours."]}}